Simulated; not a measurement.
{"material": "Zr₅Si₃ on ZnO(0001)", "family": "contacts to zinc oxide and gallium oxide", "design": {"semiconductor": "ZnO", "face": "(0001)", "contact": "Zr5Si3"}, "name": "Zr₅Si₃ on ZnO(0001)", "semiconductor": "ZnO", "semiconductor_face": "(0001)", "contact": "Zr5Si3", "contact_structure": "Mn₅Si₃ type", "contact_space_group": "P6_3/mcm", "spin": "none, so any magnetic order is left out", "terminating_element": null, "segregated_element": null, "method": "Periodic cells of alternating semiconductor and contact, each with two interfaces and its own orientation of the contact, which takes the strain. The learned potential PET-MAD chose each cell's endings and arrangement. Our DFT code then relaxed all but the semiconductor's middle in r²SCAN (PAW, 480 eV). A barrier joins r²SCAN's Fermi level to the bulk's HSE06 band edges through the electrostatic potential in that middle, with spin–orbit coupling in the valence edge. It is the named face's, and the interface energy is the mean of that face's and the opposite one's. The interface energy is against the bulk semiconductor and the strained contact, whose strain energy is the learned potential's, at the chemical potentials given, which are in the middle of any range that is left free, and against the pure element for any added atoms. That with no reservoir has each cell at the potentials that favour it least, of those that the two crystals allow. A relaxation has settled once its forces are under 0.12 eV/Å and the next step promises under 0.03 eV, or once they are under 0.35 eV/Å and two steps have gained under 0.03 eV.", "check_against_measurements": {"summary": "This method failed its comparison with measurements on such contacts. Against published electron barriers of 28 contacts on ZnO and β-Ga₂O₃, it was 0.57 eV off (root mean square), and 0.28 eV too low on average. The difference between two contacts was 0.75 eV off, which is worse than the 0.25 eV of predicting none, as it makes barriers vary with the metal far more than measured ones do. Compounds and interface energies are unchecked. That comparison came before the search was made to favour stoichiometric faces, and a rerun of most of its cases was still worse than predicting none. The calculated gaps of ZnO and β-Ga₂O₃ are only 2.50 and 4.19 eV, against a measured 3.35 (as quoted in Allen's thesis, University of Canterbury, 2008) and 4.88 (as quoted by Mock et al., Physical Review B 96, 245205, 2017), so hole barriers are probably too low. So these values are this method's, and aren't known to be a real contact's.", "properties": {}}, "notes": ["on this polar face the barrier is rough, as the potential's slope in the semiconductor's middle is followed in a straight line to the face", "every interface is clean and at 0 K; the search lets the outer 3 to 4 Å of each crystal mix, which for a reactive metal can take up most or all of the contact, as that may be only 11 Å thick", "the search is short and can miss the lowest arrangement, and the barriers have no image lowering or band bending", "the k-mesh is shifted to leave out the zone's centre, so states at a band's very edge aren't sampled; a negative barrier means that the Fermi level lies in the band, and its size is rough", "VASP supplied the band edges' small steps from the k-mesh to the true extrema, and the spin–orbit shift", "in choosing the cells, any more or less O than a stoichiometric face has was priced at whichever end of the semiconductor's range of chemical potentials favours it least", "the search could add or remove outer atoms, so the element that meets the contact needn't be the one that usually ends this face"], "caution": "Some of these results are doubtful; see the notes after them.", "electron_barrier_eV": -1.02, "hole_barrier_eV": 3.52, "hse06_band_gap_eV": 2.5, "interface_energy_J_per_m2": -3.15, "interface_energy_with_no_reservoir_J_per_m2": -0.63, "values_are": "means over the cells", "cells_without_a_result": 0, "barrier_standard_error_eV": 0.27, "barrier_standard_error_is": "from the 0.27 eV by which such a contact's cells usually scatter", "chemical_potentials_against_the_elements_eV": {"Zn": -1.64, "O": -1.64, "Zr": -0.7, "Si": -1.17}, "cells": [{"contact_face": "(11-20)", "contact_strains_percent": [0.7, -6.5], "area_angstrom2": 72.7, "formula": "O75Si18Zn64Zr37", "electron_barrier_eV": -1.02, "hole_barrier_eV": 3.52, "interface_energy_J_per_m2": -3.15, "rough_electron_barrier_at_the_opposite_face_eV": 0.54, "depth_of_the_deepest_atom_whose_bonding_differs_from_the_bulks_angstrom": 5.5, "k_mesh": [6, 2, 1], "largest_force_eV_per_angstrom": 0.298, "relaxation_settled": true, "thickest_mixed_layer_angstrom": 1.9, "contact_atoms": 55, "contact_atoms_over_3.6_angstrom_from_the_semiconductors": 26, "structure_from_the_learned_potential": {"lattice_angstrom": [[0.0, 5.61, 0.0], [-12.955, 0.0, 0.0], [-1.221, 1.963, 37.931]], "species": ["Zr", "Zr", "Si", "Si", "Zr", "Si", "Zr", "O", "Zr", "O", "Zr", "Zr", "O", "O", "Zr", "Zr", "O", "Zn", "O", "O", "O", "O", "Zn", "Zn", "Zn", "Zn", "Zn", "Zn", "Zn", "O", "O", "O", "O", "O", "O", "O", "O", "Zn", "Zn", "Zn", "Zn", "Zn", "Zn", "Zn", "Zn", "O", "O", "O", "O", "O", "O", "O", "O", "Zn", "Zn", "Zn", "Zn", "Zn", "Zn", "Zn", "Zn", "O", "O", "O", "O", "O", "O", "O", "O", "Zn", "Zn", "Zn", "Zn", "Zn", "Zn", "Zn", "Zn", "O", "O", "O", "O", "O", "O", "O", "O", "Zn", "Zn", "Zn", "Zn", "Zn", "Zn", "Zn", "Zn", "O", "O", "O", "O", "O", "O", "O", "O", "Zn", "Zn", "Zn", "Zn", "Zn", "Zn", "Zn", "Zn", "O", "O", "O", "O", "O", "O", "O", "O", "Zn", "Zn", "Zn", "Zn", "Zn", "Zn", "Zn", "Zn", "Zn", "Zn", "Zn", "Zn", "O", "O", "O", "O", "Zn", "O", "Zn", "Zn", "O", "Zn", "O", "O", "O", "O", "O", "O", "O", "Zr", "Zr", "Zr", "O", "O", "O", "Zr", "Zr", "Zr", "O", "O", "Zr", "Zr", "Si", "Si", "Si", "Zr", "Zr", "Si", "Si", "Zr", "Zr", "Si", "Zr", "Zr", "Zr", "Zr", "Si", "Zr", "Zr", "Si", "Si", "Zr", "Zr", "Si", "Si", "Zr", "Zr", "Si", "Zr", "Zr", "Zr", "Zr", "Si", "Zr", "Zr", "Si", "Si"], "cartesian_positions_angstrom": [[-10.642, 1.205, -15.452], [-4.124, 4.034, -15.361], [-1.469, 3.935, -15.06], [-6.776, 4.037, -14.945], [-2.519, 1.335, -14.496], [-10.509, 3.967, -14.396], [-5.707, 1.149, -14.404], [-4.04, 5.554, -13.637], [-12.717, 2.486, -13.274], [-10.916, 1.189, -13.326], [-12.513, 5.31, -13.106], [-8.82, 0.64, -13.019], [-1.413, 0.778, -12.793], [-6.846, 1.346, -12.722], [-2.564, 4.537, -12.435], [-7.238, 3.328, -12.183], [-0.685, 3.88, -11.957], [-10.319, 3.78, -11.914], [-8.519, 4.821, -11.717], [-8.986, 2.226, -11.696], [-5.896, 3.388, -10.828], [-3.094, 3.778, -10.643], [-11.445, 4.901, -10.088], [-4.817, 4.893, -10.082], [-0.031, 1.426, -10.062], [-10.456, 1.912, -10.14], [-2.867, 1.805, -10.098], [-5.575, 1.583, -10.001], [-1.747, 5.17, -9.814], [-9.767, 1.87, -8.324], [-6.426, 1.826, -8.227], [-11.37, 4.702, -8.177], [-12.954, 1.902, -8.132], [-4.838, 4.653, -8.122], [-3.231, 1.881, -8.119], [-1.609, 4.695, -7.988], [-8.108, 4.652, -8.135], [-8.073, 2.802, -7.684], [-9.643, 5.609, -7.589], [-6.546, 5.562, -7.552], [-11.308, 2.833, -7.501], [-4.885, 2.808, -7.468], [-1.62, 2.804, -7.454], [-3.303, 0.022, -7.413], [-12.919, 0.039, -7.407], [-9.722, 0.012, -5.59], [-11.32, 2.817, -5.555], [-6.485, -0.002, -5.554], [-8.102, 2.781, -5.635], [-3.248, 0.007, -5.48], [-4.87, 2.804, -5.519], [0.014, 0.012, -5.48], [-1.613, 2.808, -5.505], [-11.298, 4.684, -4.895], [0.021, 1.895, -4.885], [-8.106, 4.644, -4.953], [-9.687, 1.864, -4.918], [-4.893, 4.678, -4.896], [-6.512, 1.859, -4.92], [-1.621, 4.682, -4.887], [-3.25, 1.886, -4.886], [-11.336, 4.675, -2.929], [0.0, 1.87, -2.929], [-8.097, 4.675, -2.929], [-9.716, 1.87, -2.929], [-4.858, 4.675, -2.929], [-6.478, 1.87, -2.929], [-1.619, 4.675, -2.929], [-3.239, 1.87, -2.929], [-9.716, 0.0, -2.296], [-11.336, 2.805, -2.296], [-6.478, 0.0, -2.296], [-8.097, 2.805, -2.296], [-3.239, 0.0, -2.296], [-4.858, 2.805, -2.296], [0.0, 0.0, -2.296], [-1.619, 2.805, -2.296], [-9.716, 0.0, -0.316], [-11.336, 2.805, -0.316], [-6.478, 0.0, -0.316], [-8.097, 2.805, -0.316], [-3.239, 0.0, -0.316], [-4.858, 2.805, -0.316], [0.0, 0.0, -0.316], [-1.619, 2.805, -0.316], [-11.336, 4.675, 0.316], [0.0, 1.87, 0.316], [-8.097, 4.675, 0.316], [-9.716, 1.87, 0.316], [-4.858, 4.675, 0.316], [-6.478, 1.87, 0.316], [-1.619, 4.675, 0.316], [-3.239, 1.87, 0.316], [-11.336, 4.675, 2.296], [0.0, 1.87, 2.296], [-8.097, 4.675, 2.296], [-9.716, 1.87, 2.296], [-4.858, 4.675, 2.296], [-6.478, 1.87, 2.296], [-1.619, 4.675, 2.296], [-3.239, 1.87, 2.296], [-9.716, 0.0, 2.929], [-11.336, 2.805, 2.929], [-6.478, 0.0, 2.929], [-8.097, 2.805, 2.929], [-3.239, 0.0, 2.929], [-4.858, 2.805, 2.929], [0.0, 0.0, 2.929], [-1.619, 2.805, 2.929], [-9.723, -0.009, 4.906], [-11.3, 2.762, 4.94], [-6.49, -0.017, 4.98], [-8.094, 2.845, 4.902], [-3.283, 0.003, 4.922], [-4.871, 2.823, 4.971], [0.004, 0.001, 4.926], [-1.614, 2.811, 4.896], [-11.328, 4.628, 5.493], [0.019, 1.905, 5.65], [-8.139, 4.688, 5.588], [-9.684, 1.85, 5.708], [-4.857, 4.689, 5.623], [-6.505, 1.866, 5.271], [-1.65, 4.682, 5.471], [-3.22, 1.869, 5.506], [-9.741, 0.358, 7.761], [-1.344, 2.663, 7.76], [-8.389, 2.565, 7.79], [-4.792, 2.786, 8.132], [-8.222, 4.563, 7.622], [-4.867, 4.698, 7.646], [-11.374, 4.85, 7.535], [-3.198, 1.913, 7.497], [-0.085, 0.331, 7.548], [-1.628, 4.668, 7.487], [-11.469, 3.24, 8.614], [-6.603, 5.415, 8.278], [-6.565, 1.838, 8.493], [-3.158, 5.673, 8.177], [-10.048, 1.832, 9.167], [-0.302, 2.809, 9.394], [-6.34, 5.354, 10.326], [-11.21, 3.806, 10.582], [-4.666, 2.866, 10.206], [-3.432, 0.596, 10.139], [-7.93, 3.054, 10.843], [-6.318, 1.811, 10.702], [-9.888, 2.426, 11.077], [-0.184, 3.201, 11.302], [-1.169, 1.331, 11.629], [-2.348, 3.792, 11.233], [-9.01, 0.54, 11.684], [-3.124, 1.964, 11.743], [-4.338, 4.723, 11.051], [-7.58, 4.691, 12.127], [-11.621, 1.86, 12.387], [-12.04, 4.697, 12.743], [-0.484, 6.098, 13.357], [-10.308, 5.877, 13.325], [-5.377, 3.229, 13.152], [-9.146, 3.257, 13.958], [-1.484, 3.225, 14.098], [-11.816, 3.185, 14.334], [-5.313, 0.462, 13.908], [-2.85, 6.038, 14.788], [-7.811, 5.938, 14.78], [-6.856, 3.21, 15.422], [-3.795, 3.212, 15.378], [-11.824, 6.039, 15.584], [-1.06, 4.626, 16.402], [-9.607, 1.8, 16.328], [-9.641, 4.605, 16.388], [-1.063, 1.806, 16.433], [-11.812, 3.197, 17.26], [-3.804, 6.019, 17.36], [-6.909, 5.999, 17.371], [-7.893, 3.183, 18.002], [-2.821, 3.208, 17.987], [-11.82, 6.03, 18.34], [-5.356, 3.213, 18.528], [-9.255, 6.031, 18.826], [-1.433, 6.034, 18.853], [-0.454, 3.208, 19.456], [-10.234, 3.193, 19.459], [-5.363, 5.991, 19.585], [-7.561, 4.599, 20.494], [-3.205, 1.814, 20.489], [-3.174, 4.62, 20.428], [-7.497, 1.786, 20.513], [-5.361, 3.292, 21.316], [-10.248, 5.985, 21.375], [-0.432, 5.993, 21.431], [-1.417, 3.224, 22.028], [-9.315, 3.141, 22.066]]}, "structure_relaxed_in_r2scan": {"lattice_angstrom": [[0.0, 5.61, 0.0], [-12.955, 0.0, 0.0], [-1.214, 2.062, 37.93]], "species": ["Zr", "Zr", "Si", "Si", "Zr", "Si", "Zr", "O", "Zr", "O", "Zr", "Zr", "O", "O", "Zr", "Zr", "O", "Zn", "O", "O", "O", "O", "Zn", "Zn", "Zn", "Zn", "Zn", "Zn", "Zn", "O", "O", "O", "O", "O", "O", "O", "O", "Zn", "Zn", "Zn", "Zn", "Zn", "Zn", "Zn", "Zn", "O", "O", "O", "O", "O", "O", "O", "O", "Zn", "Zn", "Zn", "Zn", "Zn", "Zn", "Zn", "Zn", "O", "O", "O", "O", "O", "O", "O", "O", "Zn", "Zn", "Zn", "Zn", "Zn", "Zn", "Zn", "Zn", "O", "O", "O", "O", "O", "O", "O", "O", "Zn", "Zn", "Zn", "Zn", "Zn", "Zn", "Zn", "Zn", "O", "O", "O", "O", "O", "O", "O", "O", "Zn", "Zn", "Zn", "Zn", "Zn", "Zn", "Zn", "Zn", "O", "O", "O", "O", "O", "O", "O", "O", "Zn", "Zn", "Zn", "Zn", "Zn", "Zn", "Zn", "Zn", "Zn", "Zn", "Zn", "Zn", "O", "O", "O", "O", "Zn", "O", "Zn", "Zn", "O", "Zn", "O", "O", "O", "O", "O", "O", "O", "Zr", "Zr", "Zr", "O", "O", "O", "Zr", "Zr", "Zr", "O", "O", "Zr", "Zr", "Si", "Si", "Si", "Zr", "Zr", "Si", "Si", "Zr", "Zr", "Si", "Zr", "Zr", "Zr", "Zr", "Si", "Zr", "Zr", "Si", "Si", "Zr", "Zr", "Si", "Si", "Zr", "Zr", "Si", "Zr", "Zr", "Zr", "Zr", "Si", "Zr", "Zr", "Si", "Si"], "cartesian_positions_angstrom": [[-10.65, 1.051, -15.499], [-4.146, 3.951, -15.383], [-1.485, 3.837, -15.137], [-6.812, 4.042, -14.968], [-2.556, 1.277, -14.517], [-10.533, 3.842, -14.509], [-5.713, 1.051, -14.37], [-4.066, 5.464, -13.719], [-12.719, 2.325, -13.369], [-10.946, 1.063, -13.363], [-12.577, 5.145, -13.269], [-8.837, 0.658, -13.067], [-1.494, 0.645, -12.811], [-6.913, 1.428, -12.756], [-2.563, 4.455, -12.506], [-7.254, 3.363, -12.154], [-0.768, 3.652, -12.114], [-10.374, 3.772, -12.008], [-8.602, 4.824, -11.76], [-9.048, 2.23, -11.66], [-5.905, 3.43, -10.782], [-3.06, 3.923, -10.597], [-11.678, 4.754, -10.107], [-4.799, 4.931, -10.057], [0.062, 1.468, -10.014], [-10.442, 1.946, -10.161], [-2.827, 1.938, -10.044], [-5.568, 1.629, -10.014], [-1.645, 5.262, -9.832], [-9.742, 1.881, -8.329], [-6.406, 1.852, -8.219], [-11.356, 4.694, -8.163], [-12.937, 1.904, -8.052], [-4.83, 4.696, -8.09], [-3.22, 1.939, -8.08], [-1.618, 4.732, -7.974], [-8.095, 4.67, -8.104], [-8.065, 2.814, -7.706], [-9.658, 5.616, -7.619], [-6.534, 5.594, -7.55], [-11.278, 2.835, -7.497], [-4.879, 2.85, -7.464], [-1.592, 2.846, -7.45], [-3.284, 0.068, -7.421], [-12.906, 0.035, -7.398], [-9.718, 0.019, -5.591], [-11.305, 2.819, -5.536], [-6.482, 0.01, -5.538], [-8.096, 2.788, -5.631], [-3.245, 0.022, -5.472], [-4.868, 2.816, -5.505], [0.024, 0.012, -5.459], [-1.605, 2.819, -5.486], [-11.287, 4.687, -4.901], [0.031, 1.9, -4.894], [-8.106, 4.653, -4.97], [-9.676, 1.866, -4.924], [-4.886, 4.693, -4.9], [-6.508, 1.872, -4.923], [-1.618, 4.696, -4.893], [-3.243, 1.902, -4.891], [-11.336, 4.675, -2.929], [0.0, 1.87, -2.929], [-8.097, 4.675, -2.929], [-9.716, 1.87, -2.929], [-4.858, 4.675, -2.929], [-6.478, 1.87, -2.929], [-1.619, 4.675, -2.929], [-3.239, 1.87, -2.929], [-9.716, 0.0, -2.296], [-11.336, 2.805, -2.296], [-6.478, 0.0, -2.296], [-8.097, 2.805, -2.296], [-3.239, 0.0, -2.296], [-4.858, 2.805, -2.296], [0.0, 0.0, -2.296], [-1.619, 2.805, -2.296], [-9.716, 0.0, -0.316], [-11.336, 2.805, -0.316], [-6.478, 0.0, -0.316], [-8.097, 2.805, -0.316], [-3.239, 0.0, -0.316], [-4.858, 2.805, -0.316], [0.0, 0.0, -0.316], [-1.619, 2.805, -0.316], [-11.336, 4.675, 0.316], [0.0, 1.87, 0.316], [-8.097, 4.675, 0.316], [-9.716, 1.87, 0.316], [-4.858, 4.675, 0.316], [-6.478, 1.87, 0.316], [-1.619, 4.675, 0.316], [-3.239, 1.87, 0.316], [-11.336, 4.675, 2.296], [0.0, 1.87, 2.296], [-8.097, 4.675, 2.296], [-9.716, 1.87, 2.296], [-4.858, 4.675, 2.296], [-6.478, 1.87, 2.296], [-1.619, 4.675, 2.296], [-3.239, 1.87, 2.296], [-9.716, 0.0, 2.929], [-11.336, 2.805, 2.929], [-6.478, 0.0, 2.929], [-8.097, 2.805, 2.929], [-3.239, 0.0, 2.929], [-4.858, 2.805, 2.929], [0.0, 0.0, 2.929], [-1.619, 2.805, 2.929], [-9.713, 0.007, 4.898], [-11.301, 2.759, 4.938], [-6.477, -0.0, 4.973], [-8.079, 2.873, 4.884], [-3.285, 0.007, 4.915], [-4.874, 2.826, 4.963], [0.002, -0.009, 4.903], [-1.617, 2.817, 4.891], [-11.32, 4.638, 5.494], [0.014, 1.903, 5.655], [-8.133, 4.707, 5.614], [-9.663, 1.868, 5.705], [-4.854, 4.695, 5.652], [-6.51, 1.878, 5.286], [-1.648, 4.693, 5.488], [-3.219, 1.873, 5.523], [-9.721, 0.343, 7.801], [-1.391, 2.698, 7.801], [-8.359, 2.57, 7.83], [-4.815, 2.788, 8.18], [-8.204, 4.584, 7.631], [-4.864, 4.698, 7.647], [-11.371, 4.882, 7.518], [-3.226, 1.918, 7.498], [-0.088, 0.357, 7.554], [-1.625, 4.689, 7.5], [-11.415, 3.268, 8.598], [-6.588, 5.434, 8.342], [-6.568, 1.853, 8.502], [-3.16, 5.684, 8.227], [-10.009, 1.856, 9.106], [-0.228, 2.751, 9.324], [-6.279, 5.385, 10.347], [-11.177, 3.813, 10.533], [-4.653, 2.86, 10.209], [-3.399, 0.567, 10.154], [-7.954, 3.107, 10.801], [-6.335, 1.846, 10.792], [-9.855, 2.407, 11.054], [-0.136, 3.182, 11.256], [-1.114, 1.305, 11.536], [-2.257, 3.757, 11.134], [-8.994, 0.569, 11.602], [-3.06, 1.976, 11.672], [-4.359, 4.714, 11.09], [-7.533, 4.703, 12.163], [-11.601, 1.856, 12.346], [-12.058, 4.664, 12.707], [-0.478, 6.102, 13.291], [-10.291, 5.787, 13.242], [-5.376, 3.197, 13.126], [-9.112, 3.335, 13.976], [-1.49, 3.182, 14.052], [-11.808, 3.152, 14.287], [-5.317, 0.437, 13.924], [-2.814, 6.049, 14.711], [-7.87, 5.83, 14.73], [-6.871, 3.147, 15.406], [-3.786, 3.198, 15.321], [-11.818, 6.013, 15.537], [-1.045, 4.599, 16.345], [-9.614, 1.766, 16.269], [-9.66, 4.575, 16.367], [-1.053, 1.767, 16.37], [-11.822, 3.156, 17.249], [-3.805, 5.992, 17.286], [-6.911, 5.953, 17.282], [-7.921, 3.096, 17.98], [-2.799, 3.176, 17.942], [-11.822, 5.982, 18.335], [-5.359, 3.177, 18.446], [-9.23, 6.052, 18.769], [-1.464, 6.029, 18.794], [-0.468, 3.19, 19.448], [-10.235, 3.161, 19.464], [-5.375, 5.927, 19.532], [-7.612, 4.574, 20.466], [-3.255, 1.8, 20.453], [-3.181, 4.587, 20.397], [-7.483, 1.777, 20.469], [-5.388, 3.296, 21.263], [-10.21, 5.926, 21.334], [-0.432, 5.988, 21.348], [-1.444, 3.197, 22.006], [-9.282, 3.028, 22.052]]}}], "notes_on_the_results": {"notes": ["in cell 1 one or more of the contact's atoms have at least four O neighbours, as in their oxide, which the mixed layer's thickness can miss; the barrier is that of this reacted interface", "in cell 1 the two interfaces together hold much more O than the semiconductor's formula gives, as the search could add and remove atoms; a real contact with less O to draw on could have another barrier", "at electron barriers under 0.37 eV the Fermi level is inside r²SCAN's own conduction band, whose electrons may hold the barrier up", "in its cell the two crystals have mixed, so the interface isn't abrupt: the barrier there is that of the mixed layer found, and not of the contact's own crystal and face, and the interface energy includes the heat of that reaction, as far as this thin cell and short search let it go", "the search could add or remove atoms at the chemical potentials given, as if from a reservoir, and the interface energy includes what that gained; had the two crystals been their only source, with pure elements left over, the same cells would give −0.63 J/m², or less if those elements reacted in turn"]}, "run_times": ["structure search with the learned potential PET-MAD (194 atoms): 628 s on 16 vCPUs (Intel Xeon).", "r²SCAN relaxation in our DFT code (194 atoms): 455 s on 16 vCPUs (AMD EPYC).", "r²SCAN single point in our DFT code (194 atoms): 1,410 s on 16 vCPUs (AMD EPYC)."]}